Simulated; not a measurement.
{"formula": "Mg14ZrSn", "space_group": "P-6m2", "property": "orbital make-up of the electronic states", "method": {"name": "r²SCAN, with Löwdin's projections of the states", "program": "our DFT code", "known_error": "In our tests on 61 crystals, our DFT code and VASP agreed within 0.05 eV on a centre and 1 point on a share nine times in ten, but another choice of orbitals often changes a share by 10 to 60% of itself, and typically moves a centre by 0.1 eV, or by 0.3 for an early metal's d and 0.7 for a metal's p."}, "notes": ["Our DFT code projects the states on free atoms' orbitals, made orthogonal by Löwdin's method, and our own script averages over energy, so counts and shares are approximate.", "A shell's centre is the mean energy of the middle 80% of its filled states, over all its element's atoms, and its marks are the means around their 10% and 90% points. Its count includes its share of the bonds, so a formally empty shell has one too.", "Energies are from the Fermi level, and states are counted down to −17 eV. A shell may have gaps between its marks, so its centre is a mean and needn't be a level. Weight in a distant band can pull a mark far out, and the centre too.", "Densities of states are of both spins, and are converged to about 5%, except beside narrow peaks and in dips. Those at the Fermi level are averaged over about 0.1 eV, so beside a steep edge they take in its tail.", "These states are calculated without spin–orbit coupling, which would split Sn 5p."], "caution": "Some of these results are doubtful; see the notes after them.", "structure": {"cell": {"a": 6.36, "c": 10.252}, "sites": [["Mg", "2g", 0, 0, 0.2404], ["Mg", "3j", 0.8291, 0.1709, 0], ["Mg", "3k", 0.8353, 0.1647, 0.5], ["Mg", "6n", 0.4959, 0.5041, 0.2493], ["Zr", "1c", "1/3", "2/3", 0], ["Sn", "1d", "1/3", "2/3", 0.5]], "relaxed_in": "r²SCAN", "starting_structure": "a calculated one from the Alexandria database"}, "values": {"filled_shells": {"Zr 4d": {"electrons_per_atom": 4.1, "centre_eV": -0.98, "lower_mark_eV": -2.8, "upper_mark_eV": -0.2}, "Sn 5s": {"electrons_per_atom": 1.8, "centre_eV": -7.47, "lower_mark_eV": -8.7, "upper_mark_eV": -2.9}, "Sn 5p": {"electrons_per_atom": 4.2, "centre_eV": -2.85, "lower_mark_eV": -5.2, "upper_mark_eV": -0.6}}, "states_at_the_fermi_level_per_eV_per_atom": 0.42, "mean_states_per_eV_per_atom_in_ranges_from_the_fermi_level": {"−1.5 to 0 eV": 0.47, "−0.3 to 0 eV": 0.37, "0 to 0.3 eV": 0.49, "0 to 1.5 eV": 0.44}, "shares_at_the_fermi_level_percent": {"Zr 4d": 24, "Sn 5p": 8, "Sn 5s": 1, "the rest": 67}, "states_at_the_fermi_level_per_eV_per_atom_of_its_element": {"Zr 4d": 1.63, "Sn 5s": 0.043, "Sn 5p": 0.53}}, "ground_state": {"method": "r²SCAN", "program": "our DFT code", "energy_above_hull_meV_per_atom": 70, "magnetic_order": "none"}, "notes_on_the_results": {"notes": ["Within 1.5 eV of the Fermi level the density of states, per eV and atom and averaged over about 0.1 eV, is highest (0.60) at −0.45 eV. Within 1.5 eV of the Fermi level it is lowest (0.36) at +0.75 eV.", "The rest of the states lies in shells that aren't named, such as most elements' outer s, or in no orbital, as between the atoms. At the Fermi level it is so large that the named shells are a poor description. Most metals' empty p shells aren't projected on, so their neighbours' counts and shares take in part of that weight.", "The remaining notes are on the crystal's structure and ground state.", "Another structure of this formula, one from the Materials Project in space group Amm2, lies 14 meV per atom below the crystal."]}, "run_times": {"this_property": ["Our DFT code, r²SCAN single point with density of states (16 atoms, 196 k-points, 1,008-point k-mesh for the density of states): 55 s on 16 vCPUs (Intel Xeon)."]}}